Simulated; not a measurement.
{"formula": "Ra3HgGe2O8", "space_group": "P-3m1", "property": "electric field gradients and quadrupole couplings", "method": {"name": "r²SCAN", "program": "dft", "known_error": "These runs use's own PAW data, which differ from the ground state's."}, "notes": ["The gradients are for atoms at rest. Vzz is the tensor's principal value of largest size. A coupling is the size of eQVzz/h, for the isotope's tabulated quadrupole moment Q (Stone, IAEA, INDC(NDS)-0833, 2021). A site's number counts its element's sites in the structure's order.", "Spin–orbit coupling is left out, which can move the gradients at and beside Hg. In our tests it moved some heavy elements' by next to nothing, and Bi's in Bi₂Se₃ by over half.", "The remaining notes are on the crystal's structure and ground state.", "Nearly all the compounds of Ra from which the hull is built are copies of like elements' compounds, so a missing competing phase is likelier than usual.", "The gap in r²SCAN is typically 20 to 30% too narrow, by our tests."], "values": {"sites": {"Ra1": {"Vzz_1e21_V_per_m2": -31.8, "asymmetry": 0.0}, "Ra2": {"Vzz_1e21_V_per_m2": -2.45, "asymmetry": 0.0}, "Hg": {"Vzz_1e21_V_per_m2": -7.83, "asymmetry": 0.0, "Vzz_axis": "along c", "isotope": "201Hg", "quadrupole_coupling_size_MHz": 73.2, "highest_NQR_line_MHz": 36.6}, "Ge": {"Vzz_1e21_V_per_m2": -6.83, "asymmetry": 0.0, "isotope": "73Ge", "quadrupole_coupling_size_MHz": 32.4, "highest_NQR_line_MHz": 5.39}, "O1": {"Vzz_1e21_V_per_m2": 8.54, "asymmetry": 0.0, "isotope": "17O", "quadrupole_coupling_size_MHz": 5.28, "highest_NQR_line_MHz": 1.59}, "O2": {"Vzz_1e21_V_per_m2": 10.3, "asymmetry": 0.05, "isotope": "17O", "quadrupole_coupling_size_MHz": 6.37, "highest_NQR_line_MHz": 1.91}}}, "structure": {"cell": {"a": 5.968, "c": 7.722}, "sites": [["Ra", "1a", 0, 0, 0], ["Ra", "2d", "1/3", "2/3", 0.3371], ["Hg", "1b", 0, 0, 0.5], ["Ge", "2d", "1/3", "2/3", 0.7853], ["O", "2d", "1/3", "2/3", 0.0081], ["O", "6i", 0.1745, 0.8255, 0.6979]], "relaxed_in": "r²SCAN", "starting_structure": "a guess, made by putting other elements into a known structure and scaling its cell"}, "ground_state": {"method": "r²SCAN", "program": "dft", "energy_above_hull_meV_per_atom": 46, "magnetic_order": "none"}, "notes_on_the_results": {"notes": ["We haven't compared a gradient at Ra1, Ra2 and Hg with measurement, so the known error doesn't cover it."]}, "run_times": {"this_property": ["r²SCAN single point with electric field gradients (14 atoms, 240 k-points): 16 s on 4 vCPUs (Intel Xeon)."]}}